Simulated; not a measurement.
{"formula": "Mn2Sn3O8", "space_group": "C2/m", "property": "surface energy and band edges", "of": {"face": "(1 1 0)", "termination": "O, with O at 0.27 Å and Mn at 0.53 Å beneath it as cut"}, "method": {"name": "r²SCAN+U (U = 1.7 eV on Mn) on a slab, with HSE06 for the band edges that are marked so", "program": "dft", "known_error": "Magnets with a gap are untested, and on ten faces of other crystals ionisation energies were on average 0.8 eV too low in r²SCAN and 0.4 eV off in HSE06, and up to 1.7 and 1.1 too low. No slab in those tests had a U."}, "notes": ["The slab was started in the crystal's magnetic order, and no other was tried at the face.", "The moments are sizes, for each element's outermost atoms, however deep those lie. Each is within a sphere whose radius is about 0.4 of its atom's shortest bond, so a change in that bond at the face changes the value by that alone.", "The cut breaks 6.3 Mn–O (2.17 Å) and 6.3 Sn–O (2.03 Å) bonds per nm², for the two new faces together.", "With a U, the d or f electrons at a face may have several states, and no other was sought.", "The slab is bare and stoichiometric. A learned potential (PET-OMat) chose its cut and starting positions, from which r²SCAN+U relaxed it, with its middle held. A reconstruction may have been missed.", "The values leave out spin–orbit coupling.", "The remaining notes are on the crystal's structure and ground state.", "In our tests on oxides of divalent Mn or Ni, the gap in r²SCAN with a U was mostly too narrow, by up to 1.8 eV.", "r²SCAN+U can choose the wrong magnetic order, or give one to a crystal that really has none."], "values": {"surface_energy_J_per_m2": 1.19, "ionisation_energy_eV": 6.16, "electron_affinity_eV": 4.97, "ionisation_energy_hse06_eV": 6.82, "electron_affinity_hse06_eV": 4.69, "gap_at_face_eV": 1.19, "tensile_surface_stress_averaged_over_directions_N_per_m": 1.0, "outer_atoms_move_out_from_slab_middle_A": {"O": 0.08}, "moment_within_spheres_of_topmost_atoms_μB": {"Mn": 3.97}, "their_moment_within_spheres_in_the_crystal_μB": {"Mn": 4.14}}, "structure": {"cell": {"a": 10.344, "b": 6.214, "c": 5.384, "beta": 102.25}, "sites": [["Mn", "4i", 0.2951, 0, 0.9089], ["Sn", "2a", 0, 0, 0], ["Sn", "4h", 0, 0.257, 0.5], ["O", "4i", 0.1016, 0, 0.3716], ["O", "4i", 0.3953, 0, 0.6162], ["O", "8j", 0.1187, 0.2252, 0.8676]], "relaxed_in": "r²SCAN+U (U = 1.7 eV on Mn)", "starting_structure": "a calculated one from the Alexandria database", "slab": {"atoms": 78, "thickness_A": 15.9, "surface_cell": {"a": 6.03, "b": 10.77, "gamma": 100.5}}}, "ground_state": {"method": "r²SCAN+U", "program": "dft", "energy_above_hull_meV_per_atom": 57, "magnetic_order": "antiferromagnetic"}, "run_times": {"this_property": ["The learned potential PET-OMat, first guess at the structure, which DFT may not use (26 atoms): 11 s on 4 vCPUs (AMD EPYC).", "The learned potential PET-OMat, screening and relaxations of candidate slabs, 5 runs: from 10 s (at most 96 atoms) to 7.8 min (at most 200 atoms, 7 faces) on 16 vCPUs (Intel Xeon), summing to 17 min.", "r²SCAN+U relaxation in a fixed cell, 5 runs (spin-polarised, cell with vacuum): from 26 s (52 atoms, 6 k-points, 5 steps) to 9.6 min (156 atoms, 4 k-points, 5 steps) on 16 vCPUs, summing to 16 min.", "r²SCAN+U single point, 8 runs (spin-polarised, cell with vacuum): from 31 s (52 atoms, 4 k-points) to 5.1 min (156 atoms, 4 k-points) on 16 vCPUs, summing to 13 min.", "r²SCAN+U single point, 3 runs (26 atoms, spin-polarised): from 19 s (36 k-points) to 28 s (40 k-points) on 4 vCPUs, summing to 69 s.", "r²SCAN+U single point (104 atoms, 4 k-points, spin-polarised, cell with vacuum): 6 s on one H100 GPU.", "r²SCAN+U single point with band energies, 3 runs (spin-polarised, cell with vacuum): from 3.1 min (104 atoms, 8 k-points, bands at 14 k-points) to 15 min (156 atoms, 4 k-points, bands at 14 k-points) on 16 vCPUs (Intel Xeon), summing to 22 min.", "r²SCAN+U single point with band energies (26 atoms, 24 k-points, bands at 1 k-point, spin-polarised): 38 s on 4 vCPUs (Intel Xeon).", "HSE06 single point (26 atoms, 24 k-points, spin-polarised): 21 s on 16 vCPUs (AMD EPYC).", "HSE06 single point, 3 runs (4 k-points, spin-polarised, cell with vacuum): from 3.4 min (52 atoms) to 11 min (104 atoms) on 16 vCPUs, summing to 22 min.", "r²SCAN+U relaxation in a fixed cell (104 atoms, 4 k-points, spin-polarised, cell with vacuum, 5 steps): 4.1 min on 16 vCPUs (AMD EPYC).", "Together these used 25 vCPU-hours and 6 s of an H100.", "These runs were for 3 cuts of its faces together."]}}